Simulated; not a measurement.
{"formula": "Bi2ZnVO6", "space_group": "P4mm", "property": "effective masses", "method": {"name": "r²SCAN+U without spin–orbit coupling or phonons, as the bare bands' conductivity masses, averaged over each edge's carriers at 300 K", "program": "The DFT code and BoltzTraP2 26.3.1"}, "notes": ["A carrier's mass is the harmonic mean over directions.", "The distance to the next band is the least at one k-point, among the states within 0.1 eV of the edge.", "Spin–orbit coupling on its heavy atoms can change the masses markedly.", "The moments are held in their order, which a real crystal may have lost at 300 K. Another order, even of nearly the same energy, can halve or double a heavy mass.", "Values are capped at 50 mₑ. A heavier mass is only rough, and the interpolation's noise can make it far too light.", "These masses can depend strongly on the U, and with the same U two codes differed by a quarter in one of our tests. Real carriers in such a crystal may hop as small polarons, which are left out.", "The remaining notes are on the crystal's structure and ground state.", "With spin–orbit coupling a gap in r²SCAN+U is usually too narrow, so it needn't be nearer the real one than the gap without.", "r²SCAN+U can choose the wrong magnetic order, or give one to a crystal that really has none.", "A U can give moments to a compound with one d electron that really has none, as it does the metal SrVO₃, and VO₂, whose ions really pair."], "caution": "Some of these results are doubtful; see the notes after them.", "values": {"electron_mass_mₑ": 0.41, "electron_masses_by_direction_mₑ": {"in the ab plane": 0.39, "along c": 0.47}, "electron_density_of_states_mass_mₑ": 0.41, "effective_density_of_conduction_states_at_300_K_per_cm3": 6.6e+18, "distance_to_the_next_conduction_band_of_its_spin_eV": 0.65, "hole_mass_mₑ": 4.2, "hole_masses_by_direction_mₑ": {"in the ab plane": 2.9, "along c": "over 50"}, "hole_density_of_states_mass_mₑ": 7.6, "effective_density_of_valence_states_at_300_K_per_cm3": 5.3e+20, "distance_to_the_next_valence_band_of_its_spin_eV": 0.5}, "structure": {"cell": {"a": 5.254, "c": 4.845}, "sites": [["Bi", "2c", 0.5, 0, 0], ["Zn", "1a", 0, 0, 0.445], ["V", "1b", 0.5, 0.5, 0.4199], ["O", "1a", 0, 0, 0.8332], ["O", "1b", 0.5, 0.5, 0.768], ["O", "4d", 0.2601, 0.2601, 0.2728]], "relaxed_in": "r²SCAN+U (U = 1 eV on V)", "starting_structure": "a calculated one from the Alexandria database"}, "ground_state": {"method": "r²SCAN+U", "program": "dft", "energy_above_hull_meV_per_atom": 39, "magnetic_order": "antiferromagnetic"}, "notes_on_the_results": {"notes": ["Holes: 2.89 mₑ in the ab plane and 67 along c, with a harmonic mean of 4.25. Their density-of-states mass, with all bands and valleys, is 7.60 mₑ. At the edge's own wavevector, the next band of its spin lies 0.73 eV lower. Among the states within 0.1 eV of the edge, that vertical distance falls to about 0.50 eV.", "The magnetic cell is twice as large as the crystal's primitive cell. That folds the bands, so the next band can be the same one, brought from another wavevector."], "on_the_method": {"known_error": "We have no test on magnets or on bands as narrow as its holes', whose masses depend strongly on the functional and the U, and whose real carriers often hop as small polarons."}}, "run_times": {"this_property": ["r²SCAN+U single point with band energies, 6 runs (20 atoms, 144 k-points, spin-polarised): from 18 s (bands at 27 k-points) to 2.4 min (bands at 320 k-points) on 16 vCPUs (AMD EPYC), summing to 6.4 min.", "BoltzTraP2, band interpolation and Boltzmann transport (20 atoms, 8 bands, 240 irreducible k-points): 8 s on 4 vCPUs (AMD EPYC).", "Together these used 1.7 vCPU-hours."]}}